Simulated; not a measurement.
{"formula": "Fe7Ni3", "space_group": "C2/m", "property": "plasma frequency and Fermi velocity", "method": {"name": "r²SCAN", "program": "The DFT code and BoltzTraP2 26.3.1", "known_error": "In our tests on 28 metals, its plasma frequencies missed the measured ones by 13% in the median and were mostly too high, most of all in the magnets Fe and FeSn, at 1.7 and 2.6 times the measured."}, "notes": ["BoltzTraP2 interpolated the bands from 11187 irreducible k-points. The sums over the Fermi surface are at 300 K, without spin–orbit coupling. The plasma frequency is Drude's, unscreened. All electrons are taken to have one mean free path λ, which isn't calculated. Correlations that make electrons heavier are left out.", "These are the figures of the magnetic order that is given, and can change much with that order.", "The remaining notes are on the crystal's structure and ground state.", "r²SCAN puts the magnetic metals Cr, Fe and Co too low in energy beside many of their compounds, so one that has been made can seem unstable, most of all where that element is among its competing phases.", "r²SCAN can give a metal moments that are too large, or that the real one lacks, and can choose the wrong order."], "caution": "The crystal's structure or ground state is in some doubt; see the notes after the results.", "structure": {"cell": {"a": 14.344, "b": 2.9, "c": 5.651, "beta": 101.34}, "sites": [["Fe", "2a", 0, 0, 0], ["Fe", "4i", 0.2005, 0, 0.6023], ["Fe", "4i", 0.3982, 0, 0.1984], ["Fe", "4i", 0.4002, 0, 0.7007], ["Ni", "2c", 0, 0, 0.5], ["Ni", "4i", 0.1978, 0, 0.103]], "relaxed_in": "r²SCAN", "starting_structure": "a calculated one from the Alexandria database"}, "values": {"plasma_frequency_eV": 6.13, "rms_fermi_velocity_1e5_m_per_s": 4.98, "resistivity_times_mean_free_path_1e-16_ohm_m2": 9.84, "lowest_plasma_frequency_eV": 5.93, "highest_plasma_frequency_eV": 6.23, "resistivity_times_mean_free_path_along_best_axis_1e-16_ohm_m2": 8.07, "resistivity_times_mean_free_path_along_worst_axis_1e-16_ohm_m2": 12.1, "spin_polarisation_of_current_percent": 82}, "ground_state": {"method": "r²SCAN", "program": "dft", "energy_above_hull_meV_per_atom": 39, "magnetic_order": "ferromagnetic"}, "notes_on_the_results": {"notes": ["The plasma frequency is 6.23 eV at 17° from a, 6.22 along b and 5.93 at 17° from the normal to the ab plane, with a root mean square of 6.13.", "The resistivity times λ is 8.07 × 10⁻¹⁶ Ω m² along b, 10.2 at 5° from [10−1] and 12.1 at 24° from the normal to the ab plane, with a harmonic mean of 9.84.", "The mean plasma frequency is 5.85 eV for the majority spin and 1.82 eV for the minority spin, which add in squares. In these sums the two spins have 0.14 and 0.53 states per eV and atom, with root-mean-square velocities of 10.5 and 1.66 × 10⁵ m/s. With one relaxation time, the current's spin polarisation is 82%, in favour of the majority spin.", "The remaining notes are on the crystal's structure and ground state.", "The crystal's relaxation moved far from the starting structure."]}, "run_times": {"this_property": ["r²SCAN single point with band energies, 53 runs (10 atoms, 864 k-points, spin-polarised): from 31 s to 56 s (both of those: bands at 361 k-points) on 16 vCPUs (AMD EPYC), summing to 39 min.", "BoltzTraP2, band interpolation and Boltzmann transport, 3 runs (10 atoms): from 32 s (17 bands, 205 irreducible k-points) to 44 s (19 bands, 1,453 irreducible k-points) on 4 vCPUs (AMD EPYC), summing to 1.8 min.", "BoltzTraP2, band interpolation and Boltzmann transport, 2 runs (10 atoms, 19 bands): 79 s (3,737 irreducible k-points) and 10 min (11,187 irreducible k-points) on 32 vCPUs (AMD EPYC).", "Together these used 17 vCPU-hours."]}}